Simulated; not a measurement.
{"formula": "La2RhSe", "space_group": "R-3m", "property": "plasma frequency and Fermi velocity", "method": {"name": "r²SCAN+rVV10", "program": "The DFT code and BoltzTraP2 26.3.1", "known_error": "In our tests on 28 metals, its plasma frequencies missed the measured ones by 13% in the median and were mostly too high, most of all in the magnets Fe and FeSn, at 1.7 and 2.6 times the measured."}, "notes": ["BoltzTraP2 interpolated the bands from 213 irreducible k-points. The sums over the Fermi surface are at 300 K, without spin–orbit coupling. The plasma frequency is Drude's, unscreened. All electrons are taken to have one mean free path λ, which isn't calculated. Correlations that make electrons heavier are left out."], "values": {"plasma_frequency_eV": 3.6, "rms_fermi_velocity_1e5_m_per_s": 4.7, "resistivity_times_mean_free_path_1e-16_ohm_m2": 18.8, "lowest_plasma_frequency_eV": 3.53, "highest_plasma_frequency_eV": 3.74, "resistivity_times_mean_free_path_along_best_axis_1e-16_ohm_m2": 16.0, "resistivity_times_mean_free_path_along_worst_axis_1e-16_ohm_m2": 20.6}, "structure": {"cell": {"a": 4.159, "c": 21.916}, "sites": [["La", "6c", 0, 0, 0.258], ["Rh", "3a", 0, 0, 0], ["Se", "3b", 0, 0, 0.5]], "relaxed_in": "r²SCAN+rVV10", "starting_structure": "a calculated one from the Alexandria database"}, "ground_state": {"method": "r²SCAN+rVV10", "program": "dft", "energy_above_hull_meV_per_atom": 73, "magnetic_order": "none"}, "notes_on_the_results": {"notes": ["The plasma frequency is 3.53 eV in the ab plane and 3.74 along c, with a root mean square of 3.60. On their own k-mesh, these sums have 0.62 states per eV and atom at the Fermi level.", "The resistivity times λ is 20.6 × 10⁻¹⁶ Ω m² in the ab plane and 16.0 along c, with a harmonic mean of 18.8."]}, "run_times": {"this_property": ["r²SCAN+rVV10 single point with band energies, 2 runs (4 atoms, 500 k-points): 11 s (bands at 213 k-points) and 14 s (bands at 98 k-points) on 4 vCPUs (AMD EPYC).", "r²SCAN+rVV10 single point with band energies (4 atoms, 500 k-points, bands at 320 k-points): 10 s on 16 vCPUs (AMD EPYC).", "BoltzTraP2, band interpolation and Boltzmann transport, 2 runs (4 atoms, 2 bands): 3 s (213 irreducible k-points) and 4 s (98 irreducible k-points) on 4 vCPUs (AMD EPYC).", "Together these used 4.8 vCPU-minutes."]}}